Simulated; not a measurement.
{"formula": "Bi2OSF2", "space_group": "Pmc2_1", "property": "Bader charges", "method": {"name": "r²SCAN+rVV10, with Bader's analysis of the density", "program": "our DFT code", "known_error": "In our tests on over 100 crystals, our DFT code's and VASP's mean charges of an element differed by 0.01 e in the median, and by about 0.3 e at most, in perchlorates, where our DFT code's match a calculation with all the electrons."}, "notes": ["Sites are numbered by element in the order of the structure's list, and are given only where an element's atoms differ by 0.05 e or more.", "A Bader charge is not an oxidation state: in a salt it's usually smaller, and in an alloy it also counts how the atoms share the space.", "Our own script averages the atoms' charges, and gives any maximum of the density on a bond between two like atoms of a non-metal or metalloid to those atoms.", "The values leave out spin–orbit coupling.", "The remaining notes are on the crystal's structure and ground state.", "Without spin–orbit coupling, the gap in r²SCAN+rVV10 of a compound of Pb, Bi or Po can be far wider than the real one, as it is in PbTe and Bi₂Te₃.", "With spin–orbit coupling a gap in r²SCAN+rVV10 is usually too narrow, so it needn't be nearer the real one than the gap without."], "values": {"mean_charges_e": {"Bi": 1.86, "O": -1.23, "S": -0.9, "F": -0.8}, "charges_of_unlike_sites_e": {"Bi1": 1.77, "Bi2": 1.96}, "mean_basin_volumes_Å3": {"Bi": 19.1, "O": 12.7, "S": 24.0, "F": 13.8}}, "structure": {"cell": {"a": 3.779, "b": 7.599, "c": 7.126}, "sites": [["Bi", "2a", 0, 0.1112, 0], ["Bi", "2b", 0.5, 0.3586, 0.3828], ["O", "2a", 0, 0.2002, 0.2902], ["S", "2b", 0.5, 0.1066, 0.6351], ["F", "2a", 0, 0.4381, 0.5828], ["F", "2b", 0.5, 0.3099, 0.0311]], "relaxed_in": "r²SCAN+rVV10", "starting_structure": "a calculated one from the Alexandria database"}, "ground_state": {"method": "r²SCAN+rVV10", "program": "our DFT code", "energy_above_hull_meV_per_atom": 64, "magnetic_order": "none"}, "run_times": {"this_property": ["Our DFT code, r²SCAN+rVV10 single point with Bader charges (12 atoms, 192 k-points): 19 s on 4 vCPUs (AMD EPYC)."]}}